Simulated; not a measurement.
{"formula": "RhPd4Cu5", "space_group": "P4/mmm", "property": "optical response and colour of a metal", "method": {"name": "r²SCAN", "program": "dft", "known_error": "In our tests on 21 metals, its reflectance near 633 nm missed the measured one by 4 percentage points in the median, but by 19 to 28 in copper, TiN and AuAl₂, and in an earlier test by 38 in VN."}, "notes": ["The spectrum is that of independent particles, without local fields or spin–orbit coupling. The free electrons' damping isn't calculated, but taken as 0.1 eV. The transitions between bands are smeared by 0.1 eV, and their lifetimes, which would smooth peaks and dips, are left out.", "A reflectance is a flat surface's at normal incidence, and the colour is that of its mirror reflection in daylight. They and ε are means over polarisations. The film is free-standing and has that mean ε, and the sunlight is AM1.5G. The sphere is far smaller than the wavelength, and a value for a range is a mean over photon energy.", "r²SCAN puts the filled d bands of Cu too high, so any transitions from them begin too low, in a true metal by some tenths of an eV. These are the figures of the magnetic order that is given, and can change much with that order. The plasma energy and colour can be far off if the moments are false.", "The lowest plasmon is taken as the first energy at which ε₁ rises through zero with an ε₂ under 2, or under 5 if that zero is sharp.", "The remaining notes are on the crystal's structure and ground state.", "r²SCAN can give a metal moments that are too large, or that the real one lacks, and can choose the wrong order."], "caution": "The crystal's structure or ground state is in some doubt; see the notes after the results.", "structure": {"cell": {"a": 2.995, "c": 14.664}, "sites": [["Rh", "1a", 0, 0, 0], ["Pd", "2g", 0, 0, 0.1976], ["Pd", "2g", 0, 0, 0.3991], ["Cu", "1d", 0.5, 0.5, 0.5], ["Cu", "2h", 0.5, 0.5, 0.0972], ["Cu", "2h", 0.5, 0.5, 0.2988]], "relaxed_in": "r²SCAN", "starting_structure": "a calculated one from the Alexandria database"}, "values": {"unscreened_plasma_energy_of_free_electrons_eV": 5.28, "least_unscreened_plasma_energy_over_polarisations_eV": 5.12, "polarisation_of_plasmon_and_onset": "none, as they are those of the mean ε", "lowest_plasmon_eV": null, "interband_onset_eV": null, "reflectance_percent": {"450 nm": 58, "550 nm": 61, "633 nm": 63, "650 nm": 63}, "permittivity_at_633_nm": {"ε1": -8.2, "ε2": 21}, "interband_ε2": {"0.5 eV": 58, "0.75 eV": 37, "1 eV": 28, "1.25 eV": 25, "1.5 eV": 25, "2 eV": 20, "3 eV": 11, "5 eV": 5.1}, "plasmonic_quality_−ε1/ε2_at_633_nm": 0.39, "colour_CIELAB": {"L*": 82, "a*": 1, "b*": 3, "C*": 3}, "sunlight_absorbed_by_an_opaque_piece_percent": 34, "daylight_through_a_10_nm_film_percent": 24, "width_of_hyperbolic_range_eV": 0.0, "absorption_of_a_small_sphere_in_water_um2_per_um3": {"400 to 700 nm": 17, "700 to 1350 nm": 5.0}, "mean_interband_ε2_from_800_to_2500_nm": 32}, "ground_state": {"method": "r²SCAN", "program": "dft", "energy_above_hull_meV_per_atom": 44, "magnetic_order": "ferromagnetic", "kind_of_order_is_decided_in_this_method": false}, "notes_on_the_results": {"notes": ["The free electrons' plasma energy is 5.28 eV (5.4 across c and 5.1 along c). The mean ε₁ first rises through zero at 7.42 eV, but with an ε₂ of 2.2 that is too damped to count as a plasmon. With such a loss a zero counts only if its width is under a fifth of its energy, and this one's width is 2.72 eV. The mean ε has no plasmon up to 24 eV.", "The mean ε₂ of the transitions between bands is already over 1 at 0.3 eV, the lowest energy that is looked at, so no onset is given.", "At 633 nm, depending on the polarisation, it reflects 64% across c and 62% along c, a contrast of 2 points.", "The absorption of a small sphere of it in water has no strong, clear peak between 0.5 and 5 eV, but rises to 83 μm² per μm³ by 5 eV. The sphere's plasmon needs ε₁ near −3.5 and a small ε₂.", "The remaining notes are on the crystal's structure and ground state.", "The magnetic order is undecided, since the lowest states are too close to rank with confidence.", "The ground state leaves out spin–orbit coupling, which is strong on Rh, and can change or remove the moments, and with them the order and any gap."]}, "run_times": {"this_property": ["r²SCAN single point with independent-particle optics (10 atoms, 676 k-points, 338-point k-mesh for the optics, 162 bands, k·p interpolation between the k-points, spin-polarised): 7.1 min on 4 vCPUs (Intel Xeon)."]}}